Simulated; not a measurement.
{"formula": "Tl3SeBr", "space_group": "C2/m", "property": "spin–orbit splittings at the band edges", "method": {"name": "r²SCAN with spin–orbit coupling", "program": "dft", "known_error": "In our tests on 11 semiconductors with no atom heavier than tellurium, r²SCAN's split-off energies were typically 5% under the measured ones (in Carrier and Wei, arXiv:cond-mat/0403409), while its gaps are usually too narrow, and its spin splittings have had only one test against measurement (Sakano et al., arXiv:1205.3005)."}, "notes": ["The bands, and so the gap, were made self-consistent with spin–orbit coupling, with no atom moved.", "The crystal has an inversion, which with time reversal keeps every level twofold, so no band's spins are split.", "Coordinates of k are in the reciprocal axes of the conventional cell.", "The remaining notes are on the crystal's structure and ground state.", "Without spin–orbit coupling, a narrow gap in r²SCAN+rVV10 of a compound of Sb, Te, Hg or Tl can be too wide as well as too narrow.", "With spin–orbit coupling a gap in r²SCAN+rVV10 is usually too narrow, so it needn't be nearer the real one than the gap without."], "caution": "The crystal's structure or ground state is in some doubt; see the notes after the results.", "structure": {"cell": {"a": 12.22, "b": 4.32, "c": 12.787, "beta": 104.49}, "sites": [["Tl", "4i", 0.1008, 0, 0.1902], ["Tl", "4i", 0.1248, 0, 0.6025], ["Tl", "4i", 0.3905, 0, 0.0708], ["Se", "4i", 0.2285, 0, 0.8444], ["Br", "4i", 0.4155, 0, 0.6185]], "relaxed_in": "r²SCAN+rVV10", "starting_structure": "a calculated one from the Alexandria database"}, "values": {"r²SCAN_gap_without_the_coupling_eV": 0.61, "r²SCAN_gap_with_the_coupling_eV": 0.5, "valence_top_at": "near k = (0.27, 0, 0.39)", "conduction_bottom_at": "near k = (0.71, 0.44, −0.46)", "valence_spin_splitting_meV": 0, "valence_spin_splitting_coefficient_α_eV_Å": 0, "conduction_spin_splitting_meV": 0, "conduction_spin_splitting_coefficient_α_eV_Å": 0}, "ground_state": {"method": "r²SCAN+rVV10", "program": "dft", "energy_above_hull_meV_per_atom": 64, "magnetic_order": "none"}, "notes_on_the_results": {"notes": ["Without the coupling, neither edge is a threefold level that lies clear of the other bands, so no split-off energy is given.", "The remaining notes are on the crystal's structure and ground state.", "The crystal's strongest bonds, judged by their lengths, formed layers before its relaxation, and now form a three-dimensional network."]}, "run_times": {"this_property": ["r²SCAN single point, 2 runs (10 atoms): 13 s (36 k-points) and 27 s (120 k-points) on 4 vCPUs (Intel Xeon).", "r²SCAN single point with band energies, 2 runs (10 atoms, 80 k-points): 14 s (bands at 63 k-points) and 23 s (bands at 134 k-points) on 16 vCPUs (Intel Xeon).", "r²SCAN single point with band energies, 2 runs (10 atoms, 80 k-points): 29 s (bands at 17 k-points) and 31 s (bands at 27 k-points) on 4 vCPUs (Intel Xeon).", "r²SCAN+SOC single point with band energies (10 atoms, 60 k-points, with a search for the band edges over many further k-points): 31 s on 16 vCPUs (Intel Xeon).", "Together these used 25 vCPU-minutes."]}}